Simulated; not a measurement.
{"formula": "Zr3NiIr2ZnGa2", "space_group": "Amm2", "property": "Mössbauer parameters", "of": {"nucleus": "193Ir"}, "method": {"name": "r²SCAN", "program": "dft", "known_error": "These runs use's own PAW data, which differ from the ground state's."}, "notes": ["Spin–orbit coupling is left out, which can move the gradients at and beside Ir. In our tests it moved some heavy elements' by next to nothing, and Bi's in Bi₂Se₃ by over half."], "structure": {"cell": {"a": 3.355, "b": 12.391, "c": 7.18}, "sites": [["Zr", "2a", 0, 0, 0], ["Zr", "4d", 0, 0.1973, 0.3978], ["Ni", "2a", 0, 0, 0.6027], ["Ir", "4e", 0.5, 0.1683, 0.0966], ["Zn", "2b", 0.5, 0, 0.3413], ["Ga", "4e", 0.5, 0.1267, 0.7252]], "relaxed_in": "r²SCAN", "starting_structure": "a calculated one from the Open Quantum Materials Database"}, "values": {"sites": {"Ir": {"isomer_shift_mm_per_s": 1.77, "quadrupole_splitting_mm_per_s": 5.91, "Vzz_1e21_V_per_m2": 38.3, "asymmetry": 0.01, "Vzz_axis": "along a"}}}, "ground_state": {"method": "r²SCAN", "program": "dft", "energy_above_hull_meV_per_atom": 24, "magnetic_order": "none"}, "notes_on_the_results": {"notes": ["The parameters are for atoms at rest. Velocities are for the γ ray of 73 keV. The splitting has the sign of eQVzz, for the ground level's tabulated quadrupole moment Q of +751 mb (Stone, IAEA, INDC(NDS)-0833, 2021).", "By Löwdin's projections in the DFT code, Ir's d orbitals hold 8.04 electrons, and dxy + dx²−y² − (dxz + dyz)/2 − dz² is +0.04, with z along the axis of Vzz. These counts move charge from anions to cations, so they compare only between sites with like neighbours, and to about 0.03 electron. A positive imbalance makes Vzz more positive, but uneven p orbitals, which aren't counted, often outweigh it.", "The isomer shift is against Ir metal, from the density at the nucleus by a straight line that is fitted to the measured shifts of 7 sites. So few sites make the known error itself unsure, and five of them are complex ions, which we calculated in salts of our own choice."]}, "run_times": {"this_property": ["r²SCAN single point with electric field gradients (9 atoms, 2,688 k-points): 3.6 min on 4 vCPUs (Intel Xeon).", "r²SCAN single point with electric field gradients on a coarser k-mesh as a check (9 atoms, 1,260 k-points): 1.7 min on 4 vCPUs (Intel Xeon).", "r²SCAN single point (9 atoms, 600 k-points): 64 s on 4 vCPUs (AMD EPYC).", "Together these used 26 vCPU-minutes."]}}